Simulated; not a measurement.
{"formula": "TlUF5", "space_group": "P2_1/c", "property": "Bader charges", "method": {"name": "r²SCAN+U (U = 1 eV on uranium), with Bader's analysis of the density", "program": "our DFT code", "known_error": "In our tests on over 100 crystals, our DFT code's and VASP's mean charges of an element differed by 0.01 e in the median, and by about 0.3 e at most, in perchlorates, where our DFT code's match a calculation with all the electrons."}, "notes": ["A Bader charge is not an oxidation state: in a salt it's usually smaller, and in an alloy it also counts how the atoms share the space.", "Our own script averages the atoms' charges, and gives any maximum of the density on a bond between two like atoms of a non-metal or metalloid to those atoms.", "The values leave out spin–orbit coupling.", "The remaining notes are on the crystal's structure and ground state.", "A real form can lie above another if it is made at high pressure or temperature. DFT can also misrank two forms, as r²SCAN puts rutile above anatase, and hcp Co above bcc.", "The ground state's moments on uranium are the spins alone, without the orbital moments that spin–orbit coupling brings. The real moments on uranium, and their order, may be quite different, or they may vanish.", "In our tests on UO₂, CeO₂ and CeF₃, the gap in r²SCAN+U was about 1 to 3 eV too narrow (against the measured gaps in Chen and Kaltsoyannis, J. Phys. Chem. C 126, 11426, 2022; Lukens et al., Chemical Science, 2023; and Itoh et al., Journal of Luminescence, 2009).", "With spin–orbit coupling a gap in r²SCAN+U is usually too narrow, so it needn't be nearer the real one than the gap without.", "r²SCAN+U can choose the wrong magnetic order, or give one to a crystal that really has none."], "caution": "The crystal's structure or ground state is in some doubt; see the notes after the results.", "structure": {"cell": {"a": 8.162, "b": 13.892, "c": 8.251, "beta": 100.69}, "sites": [["Tl", "4e", 0.2155, 0.0151, 0.3114], ["Tl", "4e", 0.2816, 0.0139, 0.7868], ["U", "4e", 0.063, 0.7491, 0.5569], ["U", "4e", 0.495, 0.7494, 0.4217], ["F", "4e", 0.0442, 0.5959, 1.0233], ["F", "4e", 0.0285, 0.1077, 0.897], ["F", "4e", 0.0264, 0.1941, 0.2112], ["F", "4e", 0.2169, 0.6908, 0.8281], ["F", "4e", 0.2201, 0.2247, 0.5111], ["F", "4e", 0.2821, 0.6498, 0.4962], ["F", "4e", 0.3436, 0.6875, 0.1543], ["F", "4e", 0.4056, 0.2033, 0.8084], ["F", "4e", 0.4174, 0.103, 0.1045], ["F", "4e", 0.4842, 0.0951, 0.5576]], "relaxed_in": "r²SCAN+U (U = 1 eV on uranium)", "starting_structure": "a measured one from the Crystallography Open Database"}, "values": {"mean_charges_e": {"Tl": 0.91, "U": 2.91, "F": -0.76}, "mean_basin_volumes_Å3": {"Tl": 29.4, "U": 15.3, "F": 14.0}}, "ground_state": {"method": "r²SCAN+U", "program": "our DFT code", "energy_above_hull_meV_per_atom": 7, "magnetic_order": "ferromagnetic", "kind_of_order_is_decided_in_this_method": false}, "notes_on_the_results": {"notes": ["The remaining notes are on the crystal's structure and ground state.", "The crystal lies 7 meV per atom above another structure of this formula, in space group P2_1/c too but with its atoms arranged differently.", "The magnetic order is undecided, since the lowest states are too close to rank with confidence.", "The ground state's band edges weren't searched for again with spin–orbit coupling, so its gap with that may be too wide."]}, "run_times": {"this_property": ["Our DFT code, r²SCAN+U single point with Bader charges (56 atoms, 48 k-points, spin-polarised): 6.1 min on 16 vCPUs (AMD EPYC)."]}}